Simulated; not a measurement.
{"formula": "GdYI6", "space_group": "C2", "property": "refractive index and optical absorption", "method": {"name": "r²SCAN+rVV10 by independent particles, moved to HSE06's gap, without excitons, local fields, phonons or spin–orbit coupling", "program": "dft", "known_error": "We have no test on magnets, and in our tests on 54 other crystals with direct gaps over 1.2 eV, it missed the refractive index measured below the gap by 3% on average."}, "notes": ["In a magnet one shift for all transitions is crude, and those within an ion's own shell, which colour many such crystals, are missing. Local fields would lower the index and the absorption most for light polarised perpendicular to its layers. In our tests on four layered semiconductors, that index less the one within the layers was 0.2 to 0.6 too high, so a large birefringence may be half the real one, and a small one many times too small or of the wrong sign. If p, d or f levels of I form a band edge, spin–orbit coupling mixes them, which can brighten a weak or forbidden transition, though not one that parity forbids. r²SCAN+rVV10 misplaces the f levels of Gd, so the transitions from or to them are unreliable.", "Spin–orbit coupling, which is left out, narrows the band gap by an estimated 0.46 eV, and may move the onsets by as much. A solar cell's efficiency could be far from this one.", "The onsets share the error of HSE06's gap. In our tests on 150 semiconductors to which it gave 1 to 4 eV, HSE06 missed the measured gap by 0.3 eV on average, and was up to about 1 eV too narrow in ionic ones.", "Coordinates of k are in the reciprocal axes of the conventional cell.", "The remaining notes are on the crystal's structure and ground state.", "The gap of a halide in r²SCAN+rVV10 is typically 25 to 35% too narrow, by our tests.", "With spin–orbit coupling a gap in r²SCAN+rVV10 is usually too narrow, so it needn't be nearer the real one than the gap without.", "r²SCAN+rVV10 can choose the wrong magnetic order, or give one to a crystal that really has none."], "caution": "The crystal's structure or ground state is in some doubt; see the notes after the results.", "values": {"refractive_index_at_long_wavelengths": 2.06, "electronic_permittivity": 4.24, "refractive_index_at_589_nm": 2.14, "refractive_index_at_589_nm_by_polarisation": {"perpendicular to the ab plane": 2.12, "along a": 2.16, "along b": 2.16}, "birefringence_at_long_wavelengths": 0.032, "birefringence_at_589_nm": 0.042, "abbe_number": 17, "onset_of_direct_absorption_at_1_per_μm_eV": 3.57, "onset_above_band_gap_eV": 0.21, "onset_of_direct_absorption_at_10_per_μm_eV": 4.19, "direct_absorption_at_589_nm_per_μm": 0, "efficiency_of_an_ideal_solar_cell_0.5_μm_thick_by_direct_absorption_percent": 1.0}, "structure": {"cell": {"a": 7.535, "b": 13.038, "c": 7.435, "beta": 109.68}, "sites": [["Gd", "2a", 0, 0, 0], ["Y", "2a", 0, 0.6669, 0], ["I", "4c", 0.2401, 0.8322, 0.254], ["I", "4c", 0.2447, 0.6636, 0.7504], ["I", "4c", 0.2483, 0.0048, 0.7499]], "relaxed_in": "r²SCAN+rVV10", "starting_structure": "a calculated one from the Open Quantum Materials Database"}, "ground_state": {"method": "r²SCAN+rVV10", "program": "dft", "energy_above_hull_meV_per_atom": 3, "magnetic_order": "ferromagnetic", "kind_of_order_is_decided_in_this_method": false}, "notes_on_the_results": {"notes": ["Every transition is moved up by 0.81 eV, which makes the least direct gap 3.39 eV, as in HSE06. The band gap in HSE06 is 3.36 eV, and without phonons nothing is absorbed between the two.", "The transition across r²SCAN+rVV10's least direct gap, at the zone-boundary point k = (0, 1, 0), is forbidden or nearly so: its Kane energy 2|p|²/m is under 0.01 eV. The first transition at that point whose mean Kane energy is 1 eV or more lies 0.74 eV higher.", "The polarisations' onsets lie close together: their spread, from where one reaches 1 per μm to where all do, is 0.04 eV.", "Up to 10 eV, the mean ε₂, smoothed by 0.1 eV, has peaks of 5.5 at 4.9 eV and 5.6 at 8.5 eV.", "The remaining notes are on the crystal's structure and ground state.", "The magnetic order is undecided, since the lowest states are too close to rank with confidence. The spins lie 7.4 Å or more apart and hardly couple, so they would be paramagnetic at all but the lowest temperatures."]}, "run_times": {"this_property": ["HSE06 single point with band energies (8 atoms, 3×3×3 k-mesh, bands at 5 k-points, spin-polarised): 59 s on 16 vCPUs (Intel Xeon).", "r²SCAN+rVV10 single point with independent-particle optics (8 atoms, 150 k-points, 75-point k-mesh for the optics, 144 bands, k·p interpolation between the k-points, spin-polarised): 57 s on 16 vCPUs (Intel Xeon).", "r²SCAN+rVV10 single point with independent-particle optics (8 atoms, 150 k-points, 1 k-point for the optics, 40 empty bands, spin-polarised): 73 s on 16 vCPUs (AMD EPYC).", "Together these used 50 vCPU-minutes."]}}